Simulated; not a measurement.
{"formula": "SiC", "space_group": "R3m", "property": "point defect", "of": {"defect": "Ni on Si's site", "site": ["Si", "3a", 0, 0, 0.2381]}, "method": {"name": "HSE06 supercell at one k-point, with the atoms held where r²SCAN left them after a search in PBEsol, and corrected for its size", "program": "VASP 6.6.1, with our DFT code for the band gap and the permittivities, and pydefect 0.10.1 for the correction", "known_error": "Twelve levels of V to Ni in five semiconductors, none an oxide or halide, lay 0.2 eV too near the valence band on average and up to 0.75."}, "notes": ["Where Ni has a partly filled d or f shell, its levels are less sure, since its structures and spins come from semilocal functionals, and a hybrid too can misplace such a shell.", "Only the nearest neighbours are listed, so longer bonds may be left out.", "The remaining notes are on the crystal's structure and ground state.", "The gap in r²SCAN is typically 20 to 30% too narrow, by our tests."], "caution": "Some of these results are doubtful; see the notes after them.", "values": {"host_band_gap_eV": 2.74, "stable_charges": [1, 0, -1, -2], "transition_levels": [{"charges": "+1/0", "above_valence_band_eV": 0.46, "below_conduction_band_eV": 2.28}, {"charges": "0/-1", "above_valence_band_eV": 1.15, "below_conduction_band_eV": 1.59}, {"charges": "-1/-2", "above_valence_band_eV": 2.41, "below_conduction_band_eV": 0.33}]}, "structure": {"cell": {"a": 3.079, "c": 52.864}, "sites": [["Si", "3a", 0, 0, 0], ["Si", "3a", 0, 0, 0.0953], ["Si", "3a", 0, 0, 0.2381], ["Si", "3a", 0, 0, 0.381], ["Si", "3a", 0, 0, 0.5238], ["Si", "3a", 0, 0, 0.6191], ["Si", "3a", 0, 0, 0.8095], ["C", "3a", 0, 0, 0.0357], ["C", "3a", 0, 0, 0.131], ["C", "3a", 0, 0, 0.2739], ["C", "3a", 0, 0, 0.4168], ["C", "3a", 0, 0, 0.5595], ["C", "3a", 0, 0, 0.6548], ["C", "3a", 0, 0, 0.8453]], "relaxed_in": "r²SCAN", "starting_structure": "a calculated one from the Materials Project"}, "ground_state": {"method": "r²SCAN", "program": "our DFT code", "energy_above_hull_meV_per_atom": 0, "magnetic_order": "none"}, "notes_on_the_results": {"notes": ["Charges from +2 to −4 were calculated, in a supercell of 126 atoms whose images lie 9.2 Å apart. There, at one mean-value k-point, away from Γ, VASP relaxed 35 defect structures with PBEsol, and then, with r²SCAN, the best at each charge that the defect held. A relaxation stops, often at its first step in the second functional, once it is predicted to gain under 4 meV more in the first or 8 meV in the second, and that gain is counted. One that runs out of steps may have up to 50 meV left. The size correction (after Kumagai and Oba) uses a static permittivity of 9.8 to 10.2 by axis. Of three sites it is on the one that is lowest at a charge of −2, by 0.00 and 0.23 eV in PBEsol. Its other charges were started only there, and on another site its levels may differ. Of the seven sites that Si has, only three were calculated.", "VASP then ran HSE06 on six of the defect's structures and on the perfect cell, with the atoms held. Those are the states that were stable in r²SCAN or might become so, with any other spin that lay lowest in PBEsol but that neither of the two could hold, and the hybrid hasn't tested any other charge. The valence-band top is the perfect cell's highest level, moved by r²SCAN's step from its k-point to the true top, and the gap of 2.7 eV is HSE06's by our DFT code.", "As the Fermi level rises through the gap, the defect's charge goes from +1 to 0, then −1, then −2. (+1/0) lies 0.46 eV above the valence-band top and 2.28 eV below the conduction-band bottom. (0/−1) lies 1.15 eV above the valence-band top and 1.59 eV below the conduction-band bottom. (−1/−2) lies 2.41 eV above the valence-band top and 0.33 eV below the conduction-band bottom.", "Counting from the valence-band top, the study from r²SCAN's energies, in the same gap, has (+2/+1) at 0.29 eV; (+1/0) at 0.79 eV; (0/−1) at 1.48 eV; (−1/−2) at 2.63 eV.", "At a charge of −2, with two unpaired electrons and 85% of the atoms' spin on one Ni, it has 4 C at 1.98 to 2.02 Å, where Si had 4 C at 1.89 Å. At a charge of −1, with three unpaired electrons and 71% of the atoms' spin on one Ni, it has 4 C at 1.97 Å, where Si had 4 C at 1.89 Å. At a charge of 0, with two unpaired electrons and 72% of the atoms' spin on one Ni, it has 4 C at 1.96 Å, where Si had 4 C at 1.89 Å. At a charge of +1, with one unpaired electron and 67% of the atoms' spin on one Ni, it has 4 C at 1.93 Å, where Si had 4 C at 1.89 Å.", "In HSE06 some of the charge is in a band at a charge of −4, so that state is left out.", "HSE06 often makes so wide a gap too narrow, by a few tenths of an eV or, in the widest, by over 2 eV, so levels may lie further from one edge or both than is given, and one just inside the true gap may be missed."]}, "run_times": {"this_property": ["Our DFT code, r²SCAN single point (14 atoms, 64 k-points): 6 s on 4 vCPUs (AMD EPYC).", "Our DFT code, HSE06 single point with band energies (14 atoms, 64 k-points, bands at 1 k-point): 23 s on 16 vCPUs (AMD EPYC).", "Our DFT code, r²SCAN single point with band energies (14 atoms, 169 k-points, bands at 4 k-points): 10 s on 4 vCPUs (AMD EPYC).", "Our DFT code, r²SCAN DFPT Γ-point phonons, permittivity and Born charges with their ground state (14 atoms, 64 k-points, further k-points of its own for the field's response): 23 s on 16 vCPUs (AMD EPYC).", "pydefect, finite-size charge corrections, 42 runs: 2 to 4 s each on 4 vCPUs, summing to 2.1 min.", "Its runs, timed or not, include those on the perfect crystal, and the semilocal search for the defect's structures."]}}